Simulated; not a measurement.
{"case": "F as an interstitial at the interface of NiSi₂(110) on Si(110)", "method": "The results below are calculated by density functional theory, and not measured. Each follows the name of its functional. The learned potential PET-MAD relaxed 208 starting structures. From its lowest, the roomiest holes and displacements of the best, r²SCAN in our DFT code (PAW, 500 eV, Gaussian smearing of 0.1 eV) relaxed 34 to 0.02 eV/Å on a shifted 3×3 k-mesh, and gave the listed sites' values on 6×5. The slab has a dipole correction. Its two ends are held, at the distance that PET-MAD's relaxation or else the clean cell gave, unless r²SCAN's stress across it was over 0.3 GPa and so reset that. HSE06, also in our DFT code, ran on the whole cell at r²SCAN's structures. Its value is its difference from r²SCAN on 4×3, added to r²SCAN's. Taking that on 3×3 instead moves the energies and shifts that are given by up to 0.02 eV. For 3 of HSE06's sites our DFT code warned that a state with a gap or unpaired electrons might lie lower, which wasn't pursued. Band edges are the bulk crystal's in the same functional, placed in the cell by the potential at its atoms. For the lower density, only each region's lowest site, and any undistorted rival of a distorted one, were relaxed again by r²SCAN in a wider cell, with spin where they had it and values on 3×3. The meshes leave a change of under about 0.03 eV between the densities unresolved. A site has spin only where a moment is given. Nothing has spin–orbit coupling.", "check_against_measurements": "This method failed its check against measurements: r²SCAN missed 14 segregation and partition energies at silicides and germanides by 0.46 eV (root mean square), against 0.28 eV for guessing zero, though nearly all of those rest on one study each and about half weren't at equilibrium. Its shifts at the lowest site missed 22 measured changes in the effective barrier, mostly at unknown densities of dopant, by 0.26 eV, against 0.29 eV for guessing no change, and had the right sign for only 11 of the 15 that were 0.1 eV or more. No measurement tested the segregation energy from the semiconductor's interior, which site is lowest, the barriers themselves, or any value in HSE06 or at the lower density.", "numerical_checks": "In 24 cases at contacts, r²SCAN single points in VASP came within 0.08 eV of our DFT code's for one segregation energy each and any shift, and a finer k-mesh moved those by up to 0.04 eV. A longer search found no lower site for that energy but for a form of Se in Si that only a dense sheet can take. A slab thinner by a fifth moved four dopants' energies at one contact by up to 0.07 eV from the semiconductor's interior and 0.13 eV from the metal's.", "limits": "This is one ordered interface at 0 K, with one dopant atom in each cell. It has no steps, dislocations, vacancies, clusters or second phases, which can dominate a real sample, and nothing tests whether so much of the dopant would dissolve.", "interface": "Calculated figures here are r²SCAN's, unless another method is named. NiSi₂ (fluorite type, space group Fm-3m, with a = 5.39 Å before straining) is laid with its (110) face on Si(110), and its [0 0 1] direction along the semiconductor's [0 0 1]. The semiconductor has r²SCAN's own lattice, and the contact is strained to fit it, by +1.1% both along that direction and across it. That leaves it under a mean tension of 2.0 GPa, which a relaxed film lacks. That stress lowers a dopant's energy inside the contact by about 0.06 eV for each 5 Å³ that it adds, and does the opposite for one that shrinks the crystal. The Si ends in a plane of 6 Si. The next plane has 6 Si and 3 Ni, and the one over it 6 Si and 3 Ni. The bonds from the semiconductor to the contact, up to 1.2 times the sum of the covalent radii, are 6 Si–Si of 2.37 to 2.61 Å and 3 Si–Ni of 2.37 Å. The slab has 29 Å of the semiconductor under 15 Å of the contact. The contact's far face is held on the strained crystal's sites, and is bare. Hydrogen closes every bond of the semiconductor's far face. The learned potential PET-MAD searched over where each crystal ends and how the two lie, with single atoms of Ni and Si added or removed, and r²SCAN relaxed 10 of its lowest structures. The lowest of those was taken. Short anneals with that potential then found no lower arrangement of the same atoms. The search may have missed a lower structure, and kept only abrupt ones, so any mixing or further reaction of the two crystals is left out. The structure wasn't compared with a measured one.", "definitions": "The segregation energy is that of the cell with F on the lowest site found at the interface, less that with it on the lowest found in one side's interior, both as an interstitial. It is negative where the dopant prefers the interface, which reaches from about 3.9 Å under the boundary to 3.8 Å over it. The boundary is the height at which Si, below, meets NiSi₂. The energies in sites count from that lowest site at the interface. Every cell is neutral and has one dopant, so in an interior too the dopants form a sheet. Its carriers can pass to the other side, 1 to 2 nm away, so that reference isn't a bulk crystal's at a set Fermi level. The shift is the doped cell's barrier for electrons less the clean cell's, from the electrostatic potential at the deep atoms of each side, so that it includes any band bending in the first 1 to 2 nm. The barrier for holes changes by as much the other way. A barrier lies between the Fermi level and a band edge of bulk Si, and is negative where the Fermi level is in that band. F was also tried in place of Ni or Si, with DFT only where the potential put that near the lowest. Sites that replace different atoms are compared at the chemical potentials that the crystals Si and NiSi₂ set.", "warnings": ["Some of these results are doubtful; see the notes after them."], "dopant_density_in_1e14_per_cm2": 1.59, "segregation_energy_eV": {"from the interior of Si": {"r2SCAN": -0.68, "HSE06": -0.89}, "from the interior of NiSi₂": {"r2SCAN": -1.93, "HSE06": -1.99}}, "electron_barrier_shift_eV": {"r2SCAN": -0.16, "HSE06": -0.21}, "lowest_site_at_the_interface": {"relaxed_in": "r2SCAN", "place": "the interface", "sort": "as an interstitial", "height_over_the_boundary_A": -2.1, "neighbours": "2 Si at 1.69 to 1.90 Å", "largest_move_of_another_atom_A": 0.6}, "partition_energy_eV": {"inside NiSi₂ less inside Si": {"r2SCAN": 1.25, "HSE06": 1.1}}, "barriers_eV": {"r2SCAN": {"clean": {"for electrons": 0.33, "for holes": 0.45}, "doped": {"for electrons": 0.17, "for holes": 0.61}}, "HSE06": {"clean": {"for electrons": 0.46, "for holes": 0.69}, "doped": {"for electrons": 0.25, "for holes": 0.9}}}, "at_a_lower_density_in_r2SCAN": {"dopant_density_in_1e14_per_cm2": 0.8, "segregation_energy_eV": {"from the interior of Si": -0.61, "from the interior of NiSi₂": -1.74}, "electron_barrier_shift_eV": -0.07, "neighbours_at_the_interface": "2 Si at 1.70 to 1.86 Å"}, "over_all_sorts_of_site_in_r2SCAN": {"lowest_sort": {"at the interface": "in place of Si", "inside Si": "as an interstitial", "inside NiSi₂": "in place of Si"}, "segregation_energy_eV": {"from the interior of Si": -1.07, "from the interior of NiSi₂": -1.44}, "electron_barrier_shift_eV": -0.04}, "sites": [{"relaxed_in": "r2SCAN", "place": "the interior of Si", "sort": "as an interstitial", "height_over_the_boundary_A": -17.4, "neighbours": "2 Si at 1.76 to 1.77 Å", "counts_as_the_interface": false, "energy_eV": {"r2SCAN": 0.68, "HSE06": 0.89}, "raises_the_upper_ends_levels_against_the_lowers_by_eV": {"r2SCAN": 0.4}}, {"relaxed_in": "r2SCAN", "place": "the interface", "sort": "as an interstitial", "height_over_the_boundary_A": -2.1, "neighbours": "2 Si at 1.69 to 1.90 Å", "largest_move_of_another_atom_A": 0.6, "counts_as_the_interface": true, "energy_eV": {"r2SCAN": 0.0, "HSE06": 0.0}, "electron_barrier_shift_eV": {"r2SCAN": -0.16, "HSE06": -0.21}}, {"relaxed_in": "r2SCAN", "place": "the first atomic layer of Si", "sort": "in place of Si", "height_over_the_boundary_A": -1.9, "neighbours": "1 Si at 1.62 Å", "replaces_atom": 89, "moved_off_that_site_A": 1.0, "counts_as_the_interface": true, "energy_eV": {"r2SCAN": -0.39, "HSE06": -0.29}, "electron_barrier_shift_eV": {"r2SCAN": -0.04, "HSE06": -0.05}}, {"relaxed_in": "r2SCAN", "place": "the interface", "sort": "as an interstitial", "height_over_the_boundary_A": -1.5, "neighbours": "2 Si at 1.80 Å", "counts_as_the_interface": true, "energy_eV": {"r2SCAN": 0.01, "HSE06": 0.13}, "electron_barrier_shift_eV": {"r2SCAN": -0.09, "HSE06": -0.11}}, {"relaxed_in": "r2SCAN", "place": "the interface", "sort": "as an interstitial", "height_over_the_boundary_A": -1.4, "neighbours": "2 Si at 1.78 to 1.80 Å", "counts_as_the_interface": true, "energy_eV": {"r2SCAN": 0.09}, "electron_barrier_shift_eV": {"r2SCAN": -0.1}}, {"relaxed_in": "r2SCAN", "place": "the interface", "sort": "as an interstitial", "height_over_the_boundary_A": -0.8, "neighbours": "1 Si at 1.69 Å and 1 Ni at 2.06 Å", "counts_as_the_interface": true, "energy_eV": {"r2SCAN": 0.13}, "electron_barrier_shift_eV": {"r2SCAN": 0.13}}, {"relaxed_in": "r2SCAN", "place": "the interior of NiSi₂", "sort": "as an interstitial", "height_over_the_boundary_A": 6.6, "neighbours": "8 Si at 2.33 to 2.39 Å and 6 Ni at 2.76 to 2.77 Å", "counts_as_the_interface": false, "energy_eV": {"r2SCAN": 1.95}}, {"relaxed_in": "r2SCAN", "place": "the interior of NiSi₂", "sort": "in place of Si", "height_over_the_boundary_A": 7.8, "neighbours": "1 Si at 1.68 Å and 1 Ni at 2.06 Å", "replaces_atom": 134, "moved_off_that_site_A": 1.1, "counts_as_the_interface": false, "energy_eV": {"r2SCAN": 1.12}}, {"relaxed_in": "r2SCAN", "place": "the interior of NiSi₂", "sort": "in place of Si", "height_over_the_boundary_A": 8.6, "neighbours": "1 Si at 1.69 Å and 1 Ni at 2.02 Å", "replaces_atom": 135, "moved_off_that_site_A": 1.2, "counts_as_the_interface": false, "energy_eV": {"r2SCAN": 1.05}}, {"relaxed_in": "r2SCAN", "place": "the interior of NiSi₂", "sort": "as an interstitial", "height_over_the_boundary_A": 10.4, "neighbours": "8 Si at 2.31 to 2.40 Å and 6 Ni at 2.74 to 2.79 Å", "counts_as_the_interface": false, "energy_eV": {"r2SCAN": 1.93, "HSE06": 1.99}}], "change_in_an_electrons_potential_energy": {"about": "In r²SCAN, with the dopant on that lowest site: the median over the other atoms in slices of 4 Å, against the deep atoms of Si.", "height_over_the_boundary_A": [-29, -25, -21, -17, -14, -10, -6, -2, 2, 6, 9, 13, 16], "eV": [0.0, 0.0, 0.0, 0.0, 0.0, 0.0, 0.0, 0.09, 0.19, 0.15, 0.16, 0.16, 0.16]}, "structures": {"about": "Cartesian positions in Å, both relaxed in r²SCAN. The doped one has the lowest site at the interface, and began from PET-MAD's relaxed structure. Atoms count from 1.", "cell": [[3.8496, 5.4442, 0.0], [-7.6993, 5.4442, 0.0], [0.0, 0.0, 60.1069]], "boundary_z": 37.58, "held_atoms": [1, 2, 3, 4, 13, 14, 15, 16, 25, 26, 27, 28, 37, 38, 39, 40, 41, 42, 142, 143, 144, 145, 146, 147, 160, 161, 162, 163, 164, 165, 178, 179, 180, 181, 182, 183], "clean": ["Si -1.930 8.170 7.656", "Si -3.856 4.066 7.655", "Si -3.855 5.438 9.564", "Si -1.930 6.798 9.565", "Si -1.926 8.160 11.488", "Si -3.850 4.078 11.488", "Si -3.847 5.438 13.412", "Si -1.922 6.801 13.412", "Si -1.918 8.161 15.338", "Si -3.843 4.079 15.338", "Si -3.839 5.440 17.263", "Si -1.914 6.802 17.264", "Si 1.919 2.726 7.656", "Si -3.855 9.510 7.656", "Si 3.844 5.438 9.565", "Si -5.780 6.798 9.564", "Si 1.924 2.716 11.488", "Si -3.850 9.522 11.488", "Si 3.852 5.438 13.412", "Si -5.771 6.801 13.412", "Si 1.932 2.717 15.338", "Si -3.843 9.523 15.338", "Si 3.860 5.440 17.263", "Si -5.764 6.802 17.264", "Si -1.930 2.726 7.655", "Si -0.006 4.066 7.656", "Si -0.006 5.438 9.565", "Si 1.919 6.797 9.564", "Si -1.926 2.715 11.487", "Si -0.001 4.077 11.488", "Si 0.003 5.438 13.412", "Si 1.928 6.801 13.412", "Si -1.918 2.717 15.337", "Si 0.007 4.079 15.338", "Si 0.011 5.440 17.263", "Si 1.936 6.802 17.263", "H -1.930 7.302 6.440", "H -3.857 4.933 6.439", "H -5.780 7.303 6.439", "H -3.855 10.377 6.439", "H -1.929 1.858 6.439", "H -0.006 4.934 6.439", "Si -1.910 8.162 19.189", "Si -3.835 4.080 19.189", "Si -3.831 5.441 21.114", "Si -1.906 6.803 21.115", "Si -1.902 8.164 23.040", "Si -3.827 4.082 23.039", "Si -3.823 5.442 24.963", "Si -1.898 6.805 24.966", "Si -1.895 8.165 26.892", "Si -3.819 4.083 26.888", "Si -3.815 5.444 28.812", "Si -1.890 6.806 28.819", "Si -1.886 8.167 30.746", "Si -3.811 4.084 30.735", "Si 1.939 2.718 19.189", "Si -3.835 9.525 19.189", "Si 3.868 5.441 21.114", "Si -5.756 6.803 21.115", "Si 1.947 2.720 23.040", "Si -3.827 9.526 23.039", "Si 3.876 5.442 24.964", "Si -5.748 6.805 24.966", "Si 1.955 2.721 26.892", "Si -3.819 9.527 26.888", "Si 3.884 5.444 28.812", "Si -5.740 6.806 28.819", "Si 1.963 2.723 30.746", "Si -3.811 9.528 30.735", "Si -1.910 2.718 19.189", "Si 0.015 4.080 19.189", "Si 0.019 5.441 21.114", "Si 1.944 6.803 21.115", "Si -1.902 2.720 23.040", "Si 0.023 4.082 23.039", "Si 0.026 5.442 24.964", "Si 1.951 6.805 24.966", "Si -1.895 2.721 26.892", "Si 0.030 4.083 26.888", "Si 0.034 5.444 28.812", "Si 1.959 6.806 28.819", "Si -1.886 2.723 30.746", "Si 0.039 4.084 30.735", "Si -3.807 5.452 32.651", "Si -1.882 6.806 32.673", "Si -1.878 8.170 34.596", "Si -3.802 4.075 34.555", "Si -3.806 5.462 36.470", "Si -1.880 6.888 36.571", "Si -3.816 4.119 38.434", "Ni -1.894 8.180 38.553", "Si -3.820 6.965 38.587", "Ni -3.821 5.501 40.384", "Si -5.748 4.171 40.319", "Si -5.744 6.857 40.415", "Ni -1.900 8.260 42.276", "Si -3.824 6.905 42.245", "Si -3.822 9.593 42.256", "Si 3.893 5.452 32.651", "Si -5.732 6.806 32.673", "Si 1.972 2.726 34.596", "Si -3.802 9.519 34.555", "Si 0.044 0.018 36.470", "Si -5.730 6.888 36.571", "Si -3.816 9.563 38.434", "Ni 1.956 2.736 38.553", "Si 0.030 1.521 38.587", "Ni 0.028 0.057 40.383", "Si 1.951 4.171 40.319", "Si -1.894 1.413 40.415", "Ni 1.950 2.816 42.276", "Si 0.026 1.461 42.245", "Si 0.027 4.149 42.256", "Si 0.043 5.452 32.651", "Si 1.968 6.806 32.673", "Si -1.878 2.726 34.596", "Si 0.047 4.075 34.555", "Si 0.044 5.462 36.470", "Si -1.880 1.443 36.571", "Si 0.034 4.119 38.434", "Ni -1.894 2.736 38.553", "Si 0.030 6.965 38.587", "Ni 0.028 5.501 40.384", "Si -1.898 4.171 40.319", "Si -1.894 6.857 40.415", "Ni -1.900 2.816 42.276", "Si 0.026 6.905 42.245", "Si -3.822 4.149 42.256", "Ni 0.026 5.546 44.134", "Si -1.899 4.193 44.146", "Si -1.896 6.887 44.160", "Ni -1.894 2.823 46.050", "Si 0.030 6.910 46.032", "Si -3.815 4.171 46.030", "Ni 0.039 5.539 47.912", "Si -1.888 4.186 47.941", "Si -1.884 6.889 47.935", "Ni -1.880 2.807 49.835", "Si 0.043 6.892 49.826", "Si -3.804 4.172 49.820", "Ni 0.048 5.527 51.719", "Si -1.877 4.179 51.719", "Si -1.877 6.875 51.719", "Ni -1.876 2.805 53.607", "Si 0.049 6.901 53.607", "Si -3.801 4.153 53.607", "Ni 0.026 0.102 44.134", "Si 1.950 4.193 44.146", "Si -1.896 1.443 44.160", "Ni 1.956 2.823 46.050", "Si 0.030 1.466 46.032", "Si 0.034 4.171 46.030", "Ni 0.039 0.095 47.912", "Si 1.962 4.186 47.941", "Si -1.884 1.445 47.935", "Ni 1.969 2.807 49.835", "Si 0.043 1.447 49.826", "Si 0.045 4.173 49.820", "Ni 0.048 0.083 51.719", "Si 1.972 4.179 51.719", "Si -1.877 1.431 51.719", "Ni 1.974 2.805 53.607", "Si 0.049 1.457 53.607", "Si 0.049 4.153 53.607", "Ni -3.823 5.546 44.134", "Si -5.749 4.193 44.146", "Si -5.745 6.887 44.160", "Ni -1.894 8.267 46.050", "Si -3.820 6.910 46.032", "Si -3.815 9.616 46.030", "Ni -3.811 5.539 47.912", "Si -5.737 4.186 47.941", "Si -5.733 6.889 47.935", "Ni -1.880 8.252 49.835", "Si -3.806 6.892 49.826", "Si -3.804 9.617 49.820", "Ni -3.802 5.527 51.719", "Si -5.727 4.179 51.719", "Si -5.727 6.875 51.719", "Ni -1.876 8.249 53.607", "Si -3.801 6.901 53.607", "Si -3.801 9.598 53.607"], "doped": ["Si -1.930 8.170 7.461", "Si -3.856 4.066 7.460", "Si -3.855 5.438 9.369", "Si -1.930 6.798 9.370", "Si -1.930 8.152 11.293", "Si -3.854 4.068 11.288", "Si -3.854 5.421 13.214", "Si -1.929 6.782 13.212", "Si -1.929 8.135 15.138", "Si -3.853 4.051 15.134", "Si -3.853 5.404 17.059", "Si -1.928 6.765 17.059", "Si 1.919 2.726 7.461", "Si -3.855 9.510 7.461", "Si 3.844 5.438 9.369", "Si -5.780 6.798 9.369", "Si 1.920 2.708 11.293", "Si -3.855 9.513 11.289", "Si 3.845 5.421 13.215", "Si -5.779 6.782 13.213", "Si 1.921 2.690 15.140", "Si -3.853 9.496 15.136", "Si 3.846 5.404 17.064", "Si -5.778 6.766 17.061", "Si -1.930 2.726 7.460", "Si -0.006 4.066 7.461", "Si -0.006 5.438 9.370", "Si 1.919 6.797 9.369", "Si -1.930 2.707 11.293", "Si -0.005 4.068 11.289", "Si -0.005 5.421 13.215", "Si 1.921 6.782 13.212", "Si -1.929 2.690 15.139", "Si -0.004 4.052 15.136", "Si -0.003 5.404 17.063", "Si 1.922 6.765 17.060", "H -1.930 7.302 6.245", "H -3.857 4.933 6.244", "H -5.780 7.303 6.244", "H -3.855 10.377 6.244", "H -1.929 1.858 6.244", "H -0.006 4.934 6.244", "Si -1.928 8.118 18.986", "Si -3.852 4.035 18.979", "Si -3.852 5.388 20.903", "Si -1.927 6.748 20.906", "Si -1.927 8.101 22.833", "Si -3.852 4.017 22.819", "Si -3.853 5.371 24.740", "Si -1.927 6.730 24.753", "Si -1.928 8.082 26.681", "Si -3.853 3.997 26.649", "Si -3.856 5.354 28.559", "Si -1.928 6.707 28.601", "Si -1.935 8.057 30.529", "Si -3.859 3.964 30.445", "Si 1.922 2.674 18.989", "Si -3.852 9.479 18.985", "Si 3.848 5.387 20.913", "Si -5.777 6.750 20.912", "Si 1.923 2.658 22.841", "Si -3.851 9.463 22.835", "Si 3.849 5.371 24.764", "Si -5.776 6.734 24.765", "Si 1.924 2.643 26.699", "Si -3.849 9.448 26.688", "Si 3.853 5.357 28.618", "Si -5.774 6.724 28.628", "Si 1.930 2.632 30.571", "Si -3.841 9.435 30.543", "Si -1.927 2.674 18.988", "Si -0.002 4.035 18.985", "Si -0.002 5.388 20.912", "Si 1.923 6.749 20.909", "Si -1.926 2.657 22.837", "Si -0.001 4.019 22.834", "Si -0.001 5.372 24.762", "Si 1.925 6.732 24.760", "Si -1.924 2.641 26.687", "Si 0.000 4.004 26.686", "Si 0.003 5.355 28.616", "Si 1.928 6.717 28.613", "Si -1.917 2.626 30.542", "Si 0.005 3.993 30.544", "Si -3.872 5.343 32.327", "Si -1.944 6.673 32.450", "Si -1.973 8.021 34.385", "Si -3.847 3.753 34.020", "Si -3.826 5.861 36.928", "Si -1.805 6.984 36.510", "Si -3.778 4.148 38.520", "Ni -1.844 8.288 38.568", "Si -3.815 7.150 38.814", "Ni -3.796 5.542 40.498", "Si -5.716 4.239 40.354", "Si -5.742 6.910 40.411", "Ni -1.885 8.298 42.288", "Si -3.808 6.947 42.311", "Si -3.806 9.630 42.236", "Si 3.870 5.344 32.471", "Si -5.778 6.732 32.521", "Si 1.921 2.678 34.466", "Si -3.840 9.473 34.426", "Si 0.014 0.017 36.351", "Si -5.854 6.982 36.532", "Si -3.808 9.641 38.377", "Ni 1.912 2.859 38.568", "Si 0.065 1.565 38.559", "Ni 0.045 0.101 40.355", "Si 1.945 4.248 40.336", "Si -1.892 1.448 40.379", "Ni 1.963 2.853 42.269", "Si 0.035 1.498 42.234", "Si 0.033 4.185 42.231", "Si 0.004 5.354 32.468", "Si 1.948 6.687 32.462", "Si -1.867 2.581 34.398", "Si -0.005 4.033 34.412", "Si -0.001 5.444 36.352", "Si -1.924 1.416 36.470", "Si -0.004 4.182 38.383", "Ni -1.886 2.719 38.478", "Si 0.014 7.004 38.544", "Ni 0.007 5.551 40.349", "Si -1.895 4.193 40.282", "Si -1.883 6.919 40.422", "Ni -1.891 2.843 42.246", "Si 0.032 6.941 42.233", "Si -3.810 4.180 42.312", "Ni 0.032 5.570 44.116", "Si -1.892 4.214 44.139", "Si -1.890 6.912 44.168", "Ni -1.884 2.840 46.038", "Si 0.037 6.929 46.025", "Si -3.808 4.186 46.054", "Ni 0.044 5.554 47.906", "Si -1.882 4.196 47.940", "Si -1.880 6.901 47.938", "Ni -1.876 2.813 49.833", "Si 0.047 6.897 49.827", "Si -3.801 4.176 49.826", "Ni 0.048 5.527 51.719", "Si -1.877 4.179 51.719", "Si -1.877 6.875 51.719", "Ni -1.876 2.805 53.607", "Si 0.049 6.901 53.607", "Si -3.801 4.153 53.607", "Ni 0.040 0.127 44.118", "Si 1.959 4.222 44.144", "Si -1.885 1.468 44.144", "Ni 1.964 2.844 46.046", "Si 0.038 1.484 46.027", "Si 0.044 4.192 46.019", "Ni 0.046 0.106 47.907", "Si 1.965 4.200 47.941", "Si -1.876 1.457 47.929", "Ni 1.971 2.813 49.833", "Si 0.045 1.452 49.826", "Si 0.049 4.180 49.816", "Ni 0.048 0.083 51.719", "Si 1.972 4.179 51.719", "Si -1.877 1.431 51.719", "Ni 1.974 2.805 53.607", "Si 0.049 1.457 53.607", "Si 0.049 4.153 53.607", "Ni -3.813 5.571 44.191", "Si -5.737 4.224 44.161", "Si -5.732 6.915 44.159", "Ni -1.887 8.288 46.055", "Si -3.813 6.935 46.062", "Si -3.809 9.636 46.020", "Ni -3.804 5.550 47.932", "Si -5.730 4.199 47.949", "Si -5.727 6.901 47.932", "Ni -1.877 8.258 49.838", "Si -3.803 6.899 49.837", "Si -3.802 9.623 49.817", "Ni -3.802 5.527 51.719", "Si -5.727 4.179 51.719", "Si -5.727 6.875 51.719", "Ni -1.876 8.249 53.607", "Si -3.801 6.901 53.607", "Si -3.801 9.598 53.607", "F -3.892 4.769 35.371"]}, "notes_on_the_results": {"warnings": ["At the interface r²SCAN puts F 0.39 eV lower in place of Si, so the main values aren't those of its lowest site.", "Inside NiSi₂, r²SCAN puts F 0.88 eV lower in place of Si, so the main value from there isn't counted from its lowest site.", "In r²SCAN the segregation energy from NiSi₂ changes by +0.19 eV at the lower density, so the main value isn't a lone dopant's."]}, "run_times": ["r²SCAN relaxation in our DFT code, 35 runs (183 to 184 atoms): 166 to 487 s each on 16 vCPUs (AMD EPYC, Intel Xeon).", "search of the dopant's sites with the learned potential PET-MAD (183 atoms): 766 s on 16 vCPUs (Intel Xeon).", "r²SCAN single point in our DFT code, 26 runs (2 to 184 atoms): 3 to 524 s each on 16 vCPUs (AMD EPYC).", "run in our DFT code that needed a larger machine, 4 runs (184 atoms): 631 to 996 s each on 16 vCPUs (AMD EPYC).", "r²SCAN relaxation in our DFT code, 9 runs (184 to 367 atoms): 145 to 552 s each on 32 vCPUs (AMD EPYC).", "HSE06 single point in our DFT code, 12 runs (183 to 184 atoms): 333 to 508 s each on 32 vCPUs (AMD EPYC).", "HSE06 single point in our DFT code (2 atoms): 7 s on 16 vCPUs (AMD EPYC).", "r²SCAN single point in our DFT code, 4 runs (366 to 367 atoms): 187 to 594 s each on 32 vCPUs (AMD EPYC).", "r²SCAN band edges of a bulk crystal in our DFT code, 2 runs (2 atoms): 5 s each on 16 vCPUs (AMD EPYC).", "HSE06 band edges of a bulk crystal in our DFT code (2 atoms): 7 s on 16 vCPUs (AMD EPYC)."]}